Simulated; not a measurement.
{"formula": "BaGa2Se4", "space_group": "I422", "property": "Raman spectrum", "method": {"name": "harmonic modes at Γ, from force constants by displacements in r²SCAN+rVV10, and Born charges and Raman tensors by perturbation theory in r²SCAN, with Placzek's formula for a powder's areas at 532 nm and 300 K, off resonance", "program": "The DFT code, with our own scripts for the modes, their symmetries and their areas", "known_error": "In our tests on 40 insulators, half of 110 measured Raman lines were met within 1.4%, and nine in ten within 7%; the line of largest area was the one that is measured strongest in 8 of 10 crystals (whose spectra we took from memory), and no efficiency was set against a measured one."}, "notes": ["Strongest means of largest area. Widths aren't calculated, and a narrow line may stand taller.", "Only a few kinds of bond are examined in naming a mode's motion, so it may also stretch others.", "Polar modes are given at their transverse frequencies, with only the Raman area that is scattered within about 15 cm⁻¹ of those. Their longitudinal and oblique waves scatter at other frequencies, and are left out of the lines, the total and the shares.", "Stability away from Γ wasn't calculated.", "The remaining notes are on the crystal's structure and ground state.", "The gap in r²SCAN+rVV10 is typically 20 to 30% too narrow, by our tests."], "caution": "Some of these results are doubtful; see the notes after them.", "values": {"lines_allowed_by_symmetry": 10, "strongest_line_cm-1": 205, "strongest_line_percent_of_area": 51, "strongest_line_efficiency_1e-9_per_cm_per_sr": 2700, "total_efficiency_1e-9_per_cm_per_sr": 5200, "lines": [{"frequency_cm-1": 83, "symmetry": "E", "area_percent_of_strongest": 26, "kinetic_energy_and_motion": "Se 51%, Ga 43%"}, {"frequency_cm-1": 87, "symmetry": "E", "area_percent_of_strongest": 15, "kinetic_energy_and_motion": "Ba 52%, Se 30%, Ga 18%"}, {"frequency_cm-1": 108, "symmetry": "B1", "area_percent_of_strongest": 3, "kinetic_energy_and_motion": "Se 100%"}, {"frequency_cm-1": 134, "symmetry": "E", "area_percent_of_strongest": 3, "kinetic_energy_and_motion": "Se 71%, Ba 18%"}, {"frequency_cm-1": 152, "symmetry": "B2", "area_percent_of_strongest": 5, "kinetic_energy_and_motion": "Se 67%, Ga 33%"}, {"frequency_cm-1": 176, "symmetry": "B1", "area_percent_of_strongest": 1, "kinetic_energy_and_motion": "Se 100%"}, {"frequency_cm-1": 205, "symmetry": "A1", "area_percent_of_strongest": 100, "kinetic_energy_and_motion": "Se 100%; stretches Ga–Se"}, {"frequency_cm-1": 209, "symmetry": "E", "area_percent_of_strongest": 35, "kinetic_energy_and_motion": "Se 54%, Ga 45%; stretches Ga–Se"}, {"frequency_cm-1": 250, "symmetry": "E", "area_percent_of_strongest": "<1", "kinetic_energy_and_motion": "Ga 58%, Se 42%; stretches Ga–Se"}, {"frequency_cm-1": 289, "symmetry": "B2", "area_percent_of_strongest": 8, "kinetic_energy_and_motion": "Ga 67%, Se 33%; stretches Ga–Se"}], "optical_modes_by_where_symmetry_allows_them": {"Raman": "A1 + 2B1 + 2B2", "infrared": "3A2", "Raman and infrared": "5E"}, "mean_electronic_permittivity": 5.56}, "structure": {"cell": {"a": 7.995, "c": 6.242}, "sites": [["Ba", "2a", 0, 0, 0], ["Ga", "4c", 0, 0.5, 0], ["Se", "8j", 0.1636, 0.6636, 0.25]], "relaxed_in": "r²SCAN+rVV10", "starting_structure": "a calculated one from the Open Quantum Materials Database"}, "ground_state": {"method": "r²SCAN+rVV10", "program": "dft", "energy_above_hull_meV_per_atom": 8, "magnetic_order": "none"}, "notes_on_the_results": {"notes": ["In the vibration at 205 cm⁻¹, with the largest move of an atom taken as 0.1 Å, the first-order changes of length include +0.08 Å for Ga–Se (2.42 Å long) and −0.03 Å for Ba–Se (3.37 Å long).", "With a least direct gap of only 2.46 eV in r²SCAN+rVV10, the Raman strengths are rough, and in our test a gap of 1.2 eV gave ZnO the wrong strongest line. They grow fast as a gap narrows, so any error in the gap shows in them, and a laser of 2.33 eV that is near the real gap, or above it, gives other strengths, by resonance.", "The remaining notes are on the crystal's structure and ground state.", "The crystal lies 8 meV per atom above another structure of this formula, one from the Materials Project in space group Cccm."]}, "run_times": {"this_property": ["r²SCAN+rVV10 finite-difference Γ-point phonons with their ground state (7 atoms, 96 k-points): 37 s on 16 vCPUs (Intel Xeon).", "r²SCAN DFPT permittivity and Born charges with their ground state (7 atoms, 96 k-points, further k-points of its own for the field's response): 26 s on 4 vCPUs (AMD EPYC).", "r²SCAN DFPT Raman tensors and χ⁽²⁾ with their ground state (7 atoms, 4×4×4 k-mesh, further k-points of its own for the field's response): 1.9 min on 16 vCPUs (Intel Xeon).", "Together these used 43 vCPU-minutes."]}}